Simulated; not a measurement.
{"material": "amorphous C₆₈H₃₂ at 1.887 g/cm³", "family": "covalent amorphous films", "design": {"base": "C", "second": "H", "second_percent": 32, "third": null, "third_percent": 0, "fourth": null, "fourth_percent": 0, "packing": 69}, "nominal_atomic_percent": {"C": 68.0, "H": 32.0}, "method": "One cell of this glass, which learned potentials quenched from the melt and DFT then relaxed. One cell's values scatter about the glass's. Springs hindered gas molecules from forming while it was hot, and where there is Si they also hinder any O from bonding to C or H. The density is an input. So fast a quench leaves far more dangling bonds than a real film has, and the composition may really crystallise or unmix. VASP then calculated the cells in r²SCAN+rVV10 at one k-point, without spin. A cell counts as relaxed if no force is over 0.15 eV/Å. A learned potential proposes how the ions follow a strain or a field, and directions in which it slides are pinned. That can leave one cell's modulus a fifth too high. The moduli are Voigt's averages, an upper bound. Neighbours are counted within 0.4 Å of the sum of their covalent radii but not across four-membered rings, and their means are over the atoms other than hydrogen. The mean bond length averages each kind of bond's median, and leaves out bonds to hydrogen. The formation energy is from the elements' crystals and molecules, whose runs had their own cutoff and k-meshes, with no correction. The electrons' responses are plain r²SCAN's. The spectrum is of independent electrons on a finer mesh, with the empty bands raised by HSE06's shift. The index is at 633 nm, from ε∞ in a finite field, with that spectrum's dispersion. A defect's absorption can pull a cell's index below √ε∞.", "check_against_measurements": {"summary": "Against measurements on deposited films, at their measured densities, this method's mean error, and its root-mean-square error in a change, were: Young's modulus 15% high and 31% (9 cases, and 4 with no value); index 31% high and 76% (10 cases, and 7 with no value); dielectric constant κ 4% low and 23% (13 cases, and 1 with no value). Over amorphous materials of all sorts, they were 1% high and 2% for 50 bond lengths, and 1% high and 13% for 53 coordination numbers. The index did no better than predicting no change. No formation energy or thermal conductivity was compared.", "properties": {"Young's modulus": {"bar": "missed, with an error in a change of 31%, against a bar of 22% and 143% for predicting no change", "least_change_taken_as_resolved": "37%"}, "dielectric constant κ": {"bar": "missed, with an error in a change of 23%, against a bar of 15% and 40% for predicting no change", "least_change_taken_as_resolved": "27%"}, "mean bond length": {"bar": "missed, with an error in a change of 2.7% among films, against a bar of 2% and 22% for predicting no change", "least_change_taken_as_resolved": "4%"}, "mean coordination number": {"bar": "missed, with an error in a change of 13% (15% among films), against a bar of 10% and 69% for predicting no change", "least_change_taken_as_resolved": "17%"}}, "failed": {"refractive index": "an error in a change of 76%, against a bar of 3.5% and 18% for predicting no change"}}, "atoms_in_the_cell": {"C": 90, "H": 42}, "density_g_per_cm3": 1.887, "youngs_modulus_gpa": 160.694, "mean_coordination": 3.311, "mean_bond_length_angstrom": 1.467, "formation_energy_ev_per_atom": 0.229, "pressure_gpa": -1.46, "bulk_modulus_gpa": 104.645, "shear_modulus_gpa": 64.584, "failures": [], "structure_from_the_learned_potential": {"cubic_cell_side_angstrom": 9.962, "positions_angstrom": {"C": [[7.669, 7.287, 3.362], [8.985, 3.564, 4.499], [6.064, 2.01, 1.074], [8.79, 0.404, 0.039], [8.828, 0.709, 2.452], [9.589, 0.563, 6.248], [9.208, 7.626, 6.676], [8.996, 0.018, 7.549], [5.212, 5.349, 8.936], [2.845, 4.865, 5.641], [5.565, 0.756, 7.048], [1.193, 1.998, 4.978], [0.033, 3.773, 3.409], [6.528, 2.352, 8.748], [0.111, 2.452, 4.071], [3.846, 6.994, 6.005], [2.119, 8.66, 4.269], [3.054, 3.137, 8.7], [6.039, 1.276, 4.737], [7.817, 4.318, 8.022], [3.247, 8.195, 8.812], [7.256, 8.5, 2.72], [6.724, 3.06, 3.1], [8.986, 0.823, 8.702], [2.242, 2.009, 8.554], [7.271, 3.541, 9.107], [4.295, 1.906, 2.962], [9.446, 5.376, 0.243], [0.627, 5.532, 7.429], [9.82, 5.246, 6.148], [1.916, 6.339, 7.495], [4.04, 8.814, 7.754], [9.24, 6.21, 7.185], [4.998, 7.535, 2.805], [0.705, 1.672, 6.396], [3.877, 4.648, 3.132], [6.042, 6.364, 9.215], [7.455, 3.896, 0.557], [3.735, 0.396, 3.043], [2.885, 6.1, 6.505], [6.798, 3.097, 1.53], [0.935, 7.427, 9.443], [1.715, 8.623, 1.84], [2.054, 2.024, 0.999], [5.427, 1.289, 2.1], [7.996, 3.661, 6.75], [9.133, 7.137, 3.422], [3.433, 3.675, 9.941], [8.601, 8.611, 7.618], [4.96, 9.855, 1.982], [3.44, 9.497, 4.24], [2.081, 7.246, 8.559], [6.784, 6.555, 4.125], [3.019, 5.855, 2.545], [5.45, 6.776, 3.929], [1.946, 1.278, 7.256], [3.869, 5.086, 4.593], [6.408, 1.893, 7.406], [8.971, 1.205, 1.186], [7.346, 1.836, 5.188], [3.558, 8.625, 0.197], [4.526, 9.605, 0.502], [9.92, 6.728, 0.148], [4.177, 4.987, 9.952], [4.037, 8.386, 6.381], [1.168, 8.706, 3.103], [9.645, 8.51, 3.12], [5.909, 1.581, 9.727], [3.726, 7.207, 2.279], [5.304, 0.507, 5.646], [2.97, 3.059, 1.165], [1.755, 1.475, 9.734], [5.71, 1.907, 3.457], [4.464, 6.281, 4.859], [7.241, 6.722, 8.488], [7.602, 8.096, 8.424], [8.581, 9.257, 2.662], [5.845, 8.685, 2.468], [4.265, 9.434, 5.347], [8.929, 4.148, 5.809], [4.88, 0.019, 8.067], [8.081, 5.735, 7.959], [2.948, 8.096, 1.44], [3.411, 3.203, 2.647], [7.216, 2.51, 6.467], [8.269, 5.054, 0.868], [7.897, 2.637, 4.0], [5.106, 0.408, 9.426], [8.946, 1.49, 3.715], [8.526, 0.785, 5.085]], "H": [[4.886, 4.816, 2.76], [7.837, 5.76, 1.571], [0.296, 5.744, 5.298], [9.526, 6.433, 2.677], [1.864, 0.218, 7.509], [2.184, 6.048, 3.231], [1.997, 2.721, 5.04], [3.01, 3.951, 6.217], [6.981, 8.776, 8.987], [8.532, 9.333, 0.219], [1.856, 4.722, 5.212], [6.399, 4.021, 3.505], [2.829, 1.357, 6.618], [2.849, 0.401, 2.429], [0.187, 9.689, 5.821], [1.093, 9.051, 1.08], [1.619, 8.926, 5.202], [0.267, 2.578, 6.808], [2.409, 7.621, 4.451], [2.523, 5.575, 1.617], [2.495, 2.993, 3.196], [5.838, 6.956, 0.144], [3.473, 3.619, 7.831], [3.405, 5.765, 9.889], [9.608, 3.851, 2.401], [9.25, 7.407, 0.664], [0.795, 8.484, 9.593], [9.259, 2.238, 1.045], [0.844, 4.461, 3.594], [7.126, 5.872, 4.898], [4.646, 5.143, 0.953], [9.463, 6.761, 4.378], [0.591, 4.702, 8.118], [1.58, 1.602, 1.876], [8.592, 7.645, 5.773], [9.957, 4.572, 9.697], [5.304, 4.807, 8.005], [0.256, 7.904, 6.38], [8.083, 9.772, 4.904], [9.282, 1.859, 8.576], [1.638, 1.095, 4.55], [1.138, 0.599, 9.69]]}}, "structure_relaxed_by_dft": {"cubic_cell_side_angstrom": 9.962, "positions_angstrom": {"C": [[7.715, 7.284, 3.384], [8.994, 3.571, 4.479], [6.08, 2.024, 1.075], [8.796, 0.406, 0.036], [8.841, 0.719, 2.452], [9.59, 0.57, 6.241], [9.142, 7.652, 6.619], [8.979, 0.024, 7.539], [5.159, 5.38, 8.939], [2.875, 4.838, 5.658], [5.573, 0.765, 7.059], [1.214, 1.999, 4.982], [0.047, 3.765, 3.396], [6.497, 2.402, 8.751], [0.125, 2.441, 4.065], [3.84, 6.978, 5.998], [2.116, 8.664, 4.261], [3.055, 3.111, 8.707], [6.043, 1.279, 4.753], [7.82, 4.362, 8.007], [3.272, 8.187, 8.831], [7.299, 8.489, 2.748], [6.726, 3.068, 3.108], [8.957, 0.837, 8.702], [2.253, 1.972, 8.562], [7.245, 3.574, 9.11], [4.315, 1.874, 2.939], [9.513, 5.374, 0.317], [0.598, 5.55, 7.436], [9.841, 5.246, 6.14], [1.912, 6.331, 7.51], [4.052, 8.817, 7.746], [9.206, 6.239, 7.149], [5.047, 7.51, 2.806], [0.718, 1.667, 6.397], [3.877, 4.642, 3.148], [5.996, 6.4, 9.199], [7.451, 3.911, 0.547], [3.755, 0.358, 3.002], [2.888, 6.091, 6.498], [6.813, 3.114, 1.536], [0.897, 7.457, 9.392], [1.676, 8.465, 1.788], [2.051, 1.997, 1.01], [5.458, 1.277, 2.104], [8.051, 3.659, 6.763], [9.185, 7.145, 3.435], [3.413, 3.671, 9.947], [8.578, 8.638, 7.589], [5.008, 9.829, 1.968], [3.457, 9.478, 4.213], [2.08, 7.248, 8.55], [6.829, 6.551, 4.147], [2.969, 5.869, 2.648], [5.49, 6.758, 3.932], [1.953, 1.245, 7.258], [3.912, 5.051, 4.621], [6.4, 1.924, 7.41], [8.977, 1.214, 1.192], [7.352, 1.856, 5.2], [3.605, 8.605, 0.199], [4.584, 9.6, 0.499], [9.923, 6.747, 0.13], [4.133, 5.0, 0.0], [4.039, 8.391, 6.386], [1.204, 8.659, 3.054], [9.671, 8.515, 3.109], [5.903, 1.611, 9.73], [3.716, 7.226, 2.335], [5.318, 0.486, 5.643], [2.952, 3.053, 1.176], [1.758, 1.439, 9.745], [5.722, 1.893, 3.464], [4.5, 6.251, 4.875], [7.207, 6.765, 8.477], [7.57, 8.117, 8.421], [8.607, 9.258, 2.675], [5.885, 8.648, 2.456], [4.278, 9.43, 5.337], [8.959, 4.145, 5.801], [4.87, 0.052, 8.061], [8.04, 5.759, 7.91], [2.988, 8.05, 1.432], [3.411, 3.188, 2.648], [7.238, 2.525, 6.489], [8.272, 5.109, 0.815], [7.897, 2.652, 4.009], [5.106, 0.426, 9.434], [8.941, 1.503, 3.726], [8.522, 0.791, 5.086]], "H": [[4.872, 4.826, 2.746], [7.742, 5.931, 1.304], [0.347, 5.728, 5.293], [9.557, 6.425, 2.692], [1.853, 0.182, 7.505], [2.188, 6.028, 3.402], [2.006, 2.738, 5.051], [3.056, 3.931, 6.243], [6.947, 8.811, 8.972], [8.583, 9.319, 0.221], [1.894, 4.681, 5.219], [6.383, 4.03, 3.504], [2.84, 1.317, 6.618], [2.88, 0.359, 2.367], [0.186, 9.687, 5.821], [0.995, 8.812, 1.04], [1.564, 9.064, 5.119], [0.294, 2.574, 6.828], [2.323, 7.637, 4.572], [2.431, 5.601, 1.733], [2.505, 2.968, 3.215], [5.805, 6.993, 0.134], [3.496, 3.576, 7.835], [3.334, 5.759, 9.909], [9.651, 3.861, 2.378], [9.193, 7.412, 0.596], [0.697, 8.525, 9.44], [9.238, 2.254, 1.039], [0.869, 4.436, 3.612], [7.166, 5.882, 4.936], [4.603, 5.156, 0.967], [9.532, 6.792, 4.395], [0.503, 4.756, 8.165], [1.586, 1.562, 1.887], [8.485, 7.648, 5.741], [0.143, 4.55, 9.881], [5.255, 4.809, 8.019], [0.18, 7.939, 6.284], [8.073, 9.774, 4.916], [9.232, 1.882, 8.572], [1.696, 1.108, 4.559], [1.145, 0.556, 9.706]]}}, "run_times": ["melt and quenches on learned NEPs in LAMMPS, and an anneal on PET-MAD-S 1.6, 6 runs (131 to 132 atoms): 4,534 to 11,107 s each on 4 vCPUs (AMD EPYC, Intel Xeon).", "r²SCAN+rVV10 relaxation in VASP, 5 runs (131 to 132 atoms): 330 to 842 s each on 16 vCPUs (AMD EPYC, Intel Xeon).", "a step, with no result, 3 runs: 70 to 73 s each on 16 vCPUs (AMD EPYC).", "r²SCAN+rVV10 elastic constants in VASP, 5 runs (131 to 132 atoms): 614 to 3,590 s each on 16 vCPUs (AMD EPYC, Intel Xeon).", "HSE06 levels in VASP, 3 runs (131 atoms): 116 to 245 s each on 16 vCPUs (AMD EPYC).", "r²SCAN optical spectrum in VASP, 3 runs (131 atoms): 331 to 605 s each on 16 vCPUs (AMD EPYC, Intel Xeon)."]}